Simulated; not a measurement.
{"material": "amorphous SiO₂/largely crystalline HfO₂ with an oxide layer of 75% Tm and 25% C", "family": "dipole layers between amorphous silica and largely crystalline hafnia", "design": {"dopant": "Tm", "codopant": "C", "share": 25}, "added_cations_1e14_per_cm2": {"C": 1.81, "Tm": 5.44}, "method": "Learned potentials made this structure. NEP89 quenched the two films, and PET-MAD relaxed them, and then, with every mass set to 25 u, melted the middle of the stack at 5000 K, held it at 3200 K for 4.5 ps, cooled it to 1400 K in 9 ps and then to 100 K, and relaxed it. r²SCAN in our DFT code at 500 eV (PAW, Γ point, dipole correction) then relaxed it for up to 12 steps, towards 0.12 eV/Å. Atoms tagged 0 stayed where the potentials put them, and those tagged 2 moved as one body. The undoped stacks' and crystalline oxides' values were calculated beforehand in our DFT code, with the same PAW files. A threshold shift is the vacuum step of a blank, which is the same stack with a layer of HfO₂, less this stack's. The learned potential is poor for open 4f shells, so it melted Lu in place of Tm, and only the DFT relaxation tells the two apart. There Tm is trivalent, with its 4f electrons held in the core, so their levels are left out of the gap. In trials with C alone, no chain of bonds joined the silica to the hafnia in 12 of 16 cells. The shift of such a cell is that of two separate faces with the oxide between them, and not of a bonded gate stack. About half of the carbon was free CO₂.", "check_against_measurements": "This method missed its check: for six elements, differences between mean shifts were 0.32 V off, where 0.25 was allowed and predicting no change gives 0.44. That supports a large change's direction, and not its size. The other quantities are unchecked. No measured shift was compared for C. No measured shift was compared for Tm.", "limits": "There is no silicon channel, gate metal or fixed charge, and the layer was put at the interface by hand. The potentials have no explicit long-range electrostatics. PET-MAD's energies favour large dipoles more than r²SCAN's do, so it probably exaggerates differences between layers. The slab's free faces can set its gap. The melt's height is fixed by an assumed volume for each oxide, which the added thickness mostly repeats.", "note": "This is one small glass. Its step scatters from glass to glass by 0.6 to 1.2 V, depending on the layer, so only the mean of many is a prediction. A state's shares are as our DFT code divides it among the atoms, and another division would give other shares.", "caution": "Some of these results are doubtful; see the notes after them.", "zero_of_the_shifts": "The blank only adds HfO₂ to HfO₂, which should shift nothing, yet its vacuum step lies 0.26 ± 0.05 V from that of the stack with no layer, for an unknown cause. So the zero of these shifts is unsure by about that much, and those from the blank were mostly more negative than the measured ones.", "threshold_shift_of_all_cells_V": {"mean": -0.318, "standard_error": 0.092, "cells": 124, "mean_from_the_stack_with_no_layer": -0.047}, "r2SCAN": {"vacuum_step_hafnia_less_silica_eV": -0.591, "slab_gap_eV": 4.156, "highest_filled_state_shares": {"O": 0.96, "Si": 0.0, "Hf": 0.04, "Tm": 0.0, "C": 0.0}, "lowest_empty_state_shares": {"O": 0.4, "Si": 0.0, "Hf": 0.59, "Tm": 0.0, "C": 0.0}, "threshold_shift_V": -1.333, "largest_force_left_eV_per_angstrom": 0.118, "dopants": {"C": {"effective_coordination_number": 2.95, "oxygen_bond_angstrom": 1.282, "share_of_its_oxygens_on_Si": 0.0, "share_of_its_oxygens_on_Hf": 0.33}, "Tm": {"effective_coordination_number": 5.74, "oxygen_bond_angstrom": 2.23, "share_of_its_oxygens_on_Si": 0.44, "share_of_its_oxygens_on_Hf": 0.56}}, "Si_O_Si_bridges": 40, "oxygens_on_one_Si": 16, "O_O_bonds": 0}, "structure_from_the_learned_potentials": {"cell_angstrom": [10.5, 10.5, 29.0], "elements": "O O O O O Si O Si O O O O Si O Si O Si O Si O O O O Si O Si Si Si O Si O O O Si O Si Si O Si Si O O Si O O Si O Si O O O O O O O Si Si O O O O Si O O O O O O Si O O Si O O O O Hf O Hf Hf Hf Hf O O O O O O O Hf O O O O O O Hf O Hf Hf O O O O O O Hf O O O O Hf O Hf O O O Hf O Hf O O O O Hf O O O O O Hf Hf Hf O O Hf Hf O O Hf O Hf Hf Hf O Tm C O O Tm O C O O O O O Tm Tm O Tm O Tm O O", "tags": "111010001010100110011111111010010001111111010010001100111010000001000010112111222221212221211121221211112122112121212222221122122212111112112112111111111111111111111", "positions_angstrom": [[4.356, 1.8, 10.281], [2.278, 7.803, 9.916], [5.937, 5.452, 11.413], [7.817, 4.798, 7.952], [9.441, 4.814, 9.939], [1.522, 1.25, 6.201], [5.402, 3.393, 7.695], [4.64, 0.647, 6.332], [6.477, 7.957, 11.839], [2.52, 8.545, 5.381], [4.042, 4.814, 9.681], [1.077, 5.396, 6.681], [4.484, 0.414, 9.421], [9.558, 6.74, 7.913], [8.636, 4.002, 6.795], [9.368, 1.971, 9.797], [2.28, 7.55, 11.51], [3.071, 0.876, 6.087], [10.462, 2.067, 8.554], [2.52, 8.835, 12.458], [1.069, 6.728, 12.225], [7.703, 6.727, 9.867], [4.898, 9.602, 12.889], [1.128, 6.434, 13.862], [6.94, 10.083, 16.818], [7.883, 0.26, 15.626], [6.021, 9.526, 11.711], [1.106, 8.886, 6.098], [0.599, 2.763, 15.789], [4.436, 5.568, 5.7], [0.708, 10.421, 5.638], [0.928, 3.062, 9.542], [4.964, 9.688, 5.698], [10.241, 6.297, 6.493], [1.336, 2.779, 5.595], [6.962, 1.347, 13.008], [4.382, 5.182, 11.188], [5.486, 1.95, 12.679], [4.182, 2.295, 11.826], [10.137, 3.404, 10.475], [3.645, 6.562, 11.728], [8.219, 6.003, 12.486], [2.011, 4.146, 6.228], [7.983, 2.536, 13.107], [1.316, 8.785, 7.725], [4.153, 4.334, 8.179], [4.302, 0.76, 15.413], [5.995, 3.208, 6.17], [0.04, 7.7, 5.715], [4.352, 5.691, 7.32], [3.818, 2.209, 17.555], [3.324, 3.16, 15.034], [7.597, 3.036, 6.065], [9.241, 5.176, 5.826], [3.026, 10.209, 9.287], [4.283, 2.351, 16.015], [7.187, 6.529, 11.409], [9.753, 3.099, 7.536], [7.197, 0.116, 11.947], [5.626, 4.54, 5.306], [3.855, 8.33, 7.62], [4.02, 8.399, 5.99], [4.667, 7.1, 5.254], [5.421, 1.825, 5.566], [1.115, 1.322, 7.746], [5.414, 9.854, 10.233], [2.792, 3.655, 7.581], [5.012, 0.698, 7.916], [2.661, 8.774, 8.642], [3.067, 4.83, 5.186], [2.918, 1.562, 12.528], [8.626, 5.834, 8.881], [2.336, 5.767, 20.168], [7.608, 1.756, 18.376], [2.274, 2.007, 23.813], [3.848, 3.889, 12.009], [4.038, 1.351, 19.348], [5.688, 5.835, 20.203], [7.524, 8.405, 23.386], [2.273, 5.818, 22.291], [0.524, 8.406, 23.389], [0.524, 3.154, 23.388], [7.524, 6.932, 21.998], [9.36, 9.832, 17.941], [0.523, 9.656, 21.804], [9.181, 9.831, 15.35], [0.525, 1.683, 21.998], [5.775, 7.26, 23.812], [0.524, 4.406, 21.806], [3.039, 10.392, 13.726], [9.272, 9.699, 23.759], [8.752, 4.358, 15.71], [9.265, 0.202, 20.206], [0.376, 1.552, 18.288], [9.273, 2.007, 23.812], [6.875, 0.523, 14.422], [4.025, 8.404, 23.389], [7.523, 1.682, 21.998], [3.961, 4.57, 19.735], [5.773, 5.818, 22.29], [10.206, 6.76, 17.462], [2.218, 0.55, 20.086], [3.909, 7.559, 17.173], [1.318, 9.924, 17.147], [2.274, 7.258, 23.814], [9.252, 6.132, 20.178], [5.773, 0.569, 22.288], [9.274, 7.258, 23.814], [6.045, 0.715, 20.134], [5.829, 2.918, 16.048], [4.022, 4.404, 21.807], [0.58, 6.364, 19.325], [7.523, 9.655, 21.802], [0.605, 2.877, 19.749], [4.022, 9.654, 21.805], [4.332, 5.484, 17.87], [2.271, 9.7, 23.762], [2.273, 0.569, 22.289], [0.524, 6.933, 21.999], [9.274, 0.57, 22.287], [5.774, 2.009, 23.813], [5.773, 4.45, 23.764], [7.226, 6.618, 16.34], [7.468, 8.132, 18.727], [7.524, 3.154, 23.389], [4.024, 1.682, 21.999], [1.15, 8.22, 19.202], [4.023, 6.931, 22.002], [7.522, 4.405, 21.805], [2.271, 4.449, 23.765], [7.678, 10.201, 19.1], [9.274, 5.819, 22.29], [7.423, 6.268, 19.411], [5.297, 3.081, 19.735], [7.498, 4.43, 18.544], [4.889, 9.611, 16.486], [7.322, 2.768, 20.058], [9.273, 4.448, 23.762], [0.429, 4.411, 18.526], [0.168, 0.867, 16.311], [5.774, 9.7, 23.762], [0.581, 10.085, 19.248], [7.554, 3.234, 16.859], [4.024, 3.154, 23.39], [8.634, 1.633, 16.065], [1.61, 2.866, 13.907], [3.535, 6.368, 17.453], [0.596, 4.899, 14.141], [2.649, 6.544, 14.403], [8.952, 4.325, 13.453], [3.395, 8.945, 15.132], [6.345, 6.85, 15.468], [5.96, 8.117, 15.274], [0.27, 7.342, 14.908], [9.241, 2.959, 20.353], [2.262, 6.102, 17.314], [1.38, 0.633, 14.538], [4.415, 7.498, 13.728], [1.757, 8.039, 16.339], [10.402, 3.417, 12.06], [8.809, 8.15, 16.734], [5.796, 6.007, 14.711], [0.217, 4.789, 16.408], [2.679, 3.046, 19.808], [4.414, 10.166, 18.225]]}, "structure_after_r2SCAN": {"cell_angstrom": [10.5, 10.5, 29.0], "elements": "O O O O O Si O Si O O O O Si O Si O Si O Si O O O O Si O Si Si Si O Si O O O Si O Si Si O Si Si O O Si O O Si O Si O O O O O O O Si Si O O O O Si O O O O O O Si O O Si O O O O Hf O Hf Hf Hf Hf O O O O O O O Hf O O O O O O Hf O Hf Hf O O O O O O Hf O O O O Hf O Hf O O O Hf O Hf O O O O Hf O O O O O Hf Hf Hf O O Hf Hf O O Hf O Hf Hf Hf O Tm C O O Tm O C O O O O O Tm Tm O Tm O Tm O O", "tags": "111010001010100110011111111010010001111111010010001100111010000001000010112111222221212221211121221211112122112121212222221122122212111112112112111111111111111111111", "positions_angstrom": [[4.351, 1.845, 10.18], [2.294, 7.775, 9.874], [5.948, 5.465, 11.411], [7.817, 4.798, 7.952], [9.428, 4.812, 9.948], [1.522, 1.25, 6.201], [5.402, 3.393, 7.695], [4.64, 0.647, 6.332], [6.46, 7.974, 11.787], [2.52, 8.545, 5.381], [4.053, 4.84, 9.667], [1.077, 5.396, 6.681], [4.452, 0.422, 9.395], [9.558, 6.74, 7.913], [8.636, 4.002, 6.795], [9.41, 1.965, 9.818], [2.296, 7.565, 11.468], [3.071, 0.876, 6.087], [10.462, 2.067, 8.554], [2.596, 8.855, 12.368], [1.038, 6.814, 12.164], [7.693, 6.735, 9.841], [4.961, 9.652, 12.828], [1.122, 6.536, 13.8], [7.083, 10.159, 16.58], [7.999, 0.286, 15.349], [6.039, 9.55, 11.627], [1.106, 8.886, 6.098], [0.662, 2.774, 15.583], [4.436, 5.568, 5.7], [0.708, 10.421, 5.638], [0.938, 3.104, 9.482], [4.964, 9.688, 5.698], [10.241, 6.297, 6.493], [1.336, 2.779, 5.595], [7.048, 1.391, 12.785], [4.393, 5.199, 11.172], [5.585, 2.031, 12.493], [4.229, 2.327, 11.729], [10.173, 3.416, 10.449], [3.64, 6.56, 11.696], [8.241, 6.094, 12.466], [2.011, 4.146, 6.228], [8.093, 2.562, 12.831], [1.316, 8.785, 7.725], [4.153, 4.334, 8.179], [4.391, 0.833, 15.181], [5.995, 3.208, 6.17], [0.04, 7.7, 5.715], [4.352, 5.691, 7.32], [3.978, 2.215, 17.346], [3.392, 3.232, 14.853], [7.597, 3.036, 6.065], [9.241, 5.176, 5.826], [2.99, 10.223, 9.271], [4.383, 2.416, 15.793], [7.185, 6.556, 11.385], [9.753, 3.099, 7.536], [7.239, 0.131, 11.747], [5.626, 4.54, 5.306], [3.855, 8.33, 7.62], [4.02, 8.399, 5.99], [4.667, 7.1, 5.254], [5.421, 1.825, 5.566], [1.115, 1.322, 7.746], [5.364, 9.833, 10.176], [2.792, 3.655, 7.581], [5.012, 0.698, 7.916], [2.661, 8.774, 8.642], [3.067, 4.83, 5.186], [2.994, 1.562, 12.416], [8.626, 5.834, 8.881], [2.562, 5.756, 19.872], [7.826, 1.75, 18.112], [2.482, 1.95, 23.508], [3.842, 3.902, 11.964], [4.236, 1.315, 19.116], [5.902, 5.806, 19.87], [7.732, 8.348, 23.081], [2.48, 5.762, 21.986], [0.731, 8.349, 23.084], [0.732, 3.098, 23.083], [7.732, 6.875, 21.693], [9.573, 9.814, 17.559], [0.731, 9.6, 21.499], [9.256, 9.846, 15.007], [0.732, 1.626, 21.694], [5.982, 7.203, 23.507], [0.732, 4.349, 21.501], [3.078, 10.415, 13.629], [9.479, 9.642, 23.454], [8.84, 4.379, 15.53], [9.489, 0.113, 19.891], [0.524, 1.538, 18.056], [9.48, 1.95, 23.507], [6.94, 0.583, 14.2], [4.232, 8.348, 23.084], [7.73, 1.625, 21.693], [4.171, 4.516, 19.429], [5.981, 5.761, 21.985], [10.224, 6.662, 17.315], [2.394, 0.506, 19.796], [4.01, 7.382, 16.925], [1.543, 10.035, 16.879], [2.481, 7.201, 23.51], [9.413, 6.111, 19.909], [5.98, 0.512, 21.983], [9.481, 7.201, 23.509], [6.24, 0.638, 19.83], [5.935, 2.946, 15.789], [4.229, 4.348, 21.502], [0.758, 6.32, 19.111], [7.731, 9.599, 21.497], [0.817, 2.803, 19.551], [4.229, 9.598, 21.5], [4.425, 5.268, 17.49], [2.479, 9.643, 23.458], [2.48, 0.513, 21.984], [0.732, 6.876, 21.694], [9.481, 0.513, 21.982], [5.981, 1.952, 23.508], [5.98, 4.393, 23.46], [7.287, 6.579, 16.256], [7.675, 8.163, 18.446], [7.731, 3.097, 23.084], [4.231, 1.626, 21.694], [1.384, 8.161, 18.664], [4.231, 6.874, 21.697], [7.729, 4.348, 21.5], [2.478, 4.392, 23.46], [7.878, 10.184, 18.789], [9.482, 5.762, 21.984], [7.622, 6.275, 19.057], [5.507, 3.031, 19.47], [7.706, 4.383, 18.302], [5.057, 9.706, 16.233], [7.549, 2.768, 19.791], [9.481, 4.391, 23.457], [0.614, 4.38, 18.384], [0.259, 0.868, 16.077], [5.982, 9.643, 23.457], [0.787, 10.058, 18.91], [7.657, 3.216, 16.619], [4.231, 3.097, 23.085], [8.746, 1.659, 15.772], [1.664, 2.907, 13.714], [3.627, 6.187, 17.145], [0.635, 4.992, 14.041], [2.646, 6.67, 14.305], [9.009, 4.358, 13.347], [3.51, 8.983, 15.027], [6.402, 6.833, 15.386], [6.122, 8.119, 15.137], [0.275, 7.454, 14.85], [9.455, 2.881, 20.153], [2.344, 5.936, 17.032], [1.408, 0.682, 14.318], [4.475, 7.536, 13.647], [1.907, 8.044, 16.331], [10.532, 3.444, 12.011], [8.995, 8.1, 16.352], [5.781, 5.996, 14.682], [0.341, 4.763, 16.288], [2.882, 3.005, 19.603], [4.531, 10.124, 17.973]]}, "notes_on_the_results": {"known_limit": "Where our DFT code holds a lanthanide's 4f shell in the core, it uses pslibrary's PAW files with an added f projector. That projector was set by agreement with VASP, so a repeat in VASP isn't wholly independent. "}, "run_times": ["melt and quench of 2 cells with the learned potential PET-MAD, 64 runs (165 atoms): 2,733 to 6,020 s each on 4 vCPUs (AMD EPYC).", "r²SCAN relaxation in our DFT code, 126 runs (165 atoms): 150 to 1,183 s each on 16 vCPUs (AMD EPYC, Intel Xeon).", "HSE06 single point in our DFT code, 4 runs (165 atoms): 540 to 1,807 s each on 16 vCPUs (AMD EPYC, Intel Xeon)."]}